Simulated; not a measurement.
{"formula": "KPt3AlO8", "space_group": "Cm", "property": "refractive index and optical absorption", "method": {"name": "r²SCAN by independent particles, moved to HSE06's gap, without excitons, local fields, phonons or spin–orbit coupling", "program": "dft", "known_error": "In our tests on 54 crystals with direct gaps over 1.2 eV, it missed the refractive index measured below the gap by 3% on average, while Abbe numbers were about a quarter too high, and absorption near the edge was often only half the measured."}, "notes": ["If p, d or f levels of Pt form a band edge, spin–orbit coupling mixes them, which can brighten a weak or forbidden transition, though not one that parity forbids.", "If this gap lies between the filled and the empty d levels of Pt, excitations within that shell can absorb light far below it.", "The onsets share the error of HSE06's gap. We have no test on such crystals, and in our tests on nine compounds of Pd, Pt or Ir without moments, none an oxide, fluoride or chloride, HSE06 missed the measured gap by 0.3 eV on average, either way.", "Coordinates of k are in the reciprocal axes of the conventional cell.", "The remaining notes are on the crystal's structure and ground state.", "In our tests on compounds of Rh, Ir, Pd, Pt or Au with oxygen or a halogen, the gap in r²SCAN was typically 30 to 50% narrower than HSE06's, which may itself be too wide."], "caution": "Some of these results are doubtful; see the notes after them.", "structure": {"cell": {"a": 14.327, "b": 3.071, "c": 9.577, "beta": 133.84}, "sites": [["K", "2a", 0, 0, 0], ["Pt", "2a", 0.1302, 0, 0.8], ["Pt", "2a", 0.6599, 0, 0.4978], ["Pt", "2a", 0.8476, 0, 0.1728], ["Al", "2a", 0.3324, 0, 0.482], ["O", "2a", 0.0383, 0, 0.3371], ["O", "2a", 0.2871, 0, 0.635], ["O", "2a", 0.3451, 0, 0.3019], ["O", "2a", 0.332, 0, 0.0163], ["O", "2a", 0.6505, 0, 0.9602], ["O", "2a", 0.6095, 0, 0.6492], ["O", "2a", 0.709, 0, 0.3484], ["O", "2a", 0.94, 0, 0.621]], "relaxed_in": "r²SCAN", "starting_structure": "a guess, made by putting other elements into another crystal's structure, and relaxing or resizing it with learned potentials"}, "values": {"refractive_index_at_long_wavelengths": 2.37, "electronic_permittivity": 5.64, "refractive_index_at_589_nm": 2.49, "refractive_index_at_589_nm_by_polarisation": {"along c": 2.36, "perpendicular to the bc plane": 2.54, "along b": 2.57}, "birefringence_at_long_wavelengths": 0.186, "birefringence_at_589_nm": 0.208, "abbe_number": 14, "onset_of_direct_absorption_at_1_per_μm_eV": 3.09, "onset_above_band_gap_eV": 0.1, "onset_of_direct_absorption_at_10_per_μm_eV": 3.58, "direct_absorption_at_589_nm_per_μm": 0, "efficiency_of_an_ideal_solar_cell_0.5_μm_thick_by_direct_absorption_percent": 3.4}, "ground_state": {"method": "r²SCAN", "program": "dft", "energy_above_hull_meV_per_atom": 0, "magnetic_order": "none"}, "notes_on_the_results": {"notes": ["Every transition is moved up by 1.30 eV, which makes the least direct gap 3.09 eV, as in HSE06. The band gap in HSE06 is 2.99 eV, and without phonons nothing is absorbed between the two.", "The transition across r²SCAN's least direct gap, at the zone-boundary point k = (1, 0, 0), is weak: its Kane energy 2|p|²/m is 0.27 eV, as a mean over polarisations. The first transition at that point whose mean Kane energy is 1 eV or more lies 2.69 eV higher.", "The polarisations' onsets lie close together: their spread, from where one reaches 1 per μm to where all do, is 0.03 eV.", "Up to 10 eV, the mean ε₂, smoothed by 0.1 eV, has peaks of 7.4 at 5.7 eV and 6.9 at 6.8 eV.", "Sunlight (AM1.5G) offers 1.9 mA/cm² above the band gap of 2.99 eV, of which a film 500 nm thick on a mirror, with no reflection at its front, absorbs 1.4 by direct transitions. With only the radiative loss of a perfect absorber with that gap, a film's efficiency would be 3.4%.", "Spin–orbit coupling, which is left out, widens the least direct gap by 0.06 eV, and may move the onsets by as much.", "The remaining notes are on the crystal's structure and ground state.", "The crystal's relaxation moved far from the starting structure."]}, "run_times": {"this_property": ["HSE06 single point with band energies (13 atoms, 81 k-points, bands at 9 k-points): 33 s on 16 vCPUs (Intel Xeon).", "r²SCAN single point with independent-particle optics (13 atoms, 120 k-points, 60-point k-mesh for the optics, 108 bands, k·p interpolation between the k-points): 86 s on 4 vCPUs (Intel Xeon).", "r²SCAN single point with independent-particle optics (13 atoms, 120 k-points, 1 k-point for the optics, 34 empty bands): 35 s on 4 vCPUs (Intel Xeon).", "Together these used 17 vCPU-minutes."]}}